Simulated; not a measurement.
{"formula": "Sr2Nb2O7", "space_group": "Cmcm", "property": "Seebeck coefficient against doping and temperature", "of": {"carriers": "holes"}, "method": {"name": "Boltzmann equation at a constant relaxation time, on r²SCAN's bands with spin–orbit coupling", "program": "The DFT code and BoltzTraP2 26.3.1", "known_error": "In our only tests with gaps over 1 eV in r²SCAN, on three oxides and TiCoSb, whose gaps reach 2.2 eV, it fell short of all 14 measured coefficients, typically by a third. Our checks add no k-points between the lines that a note describes, so a value can occasionally be off by several times what they show, above all where many bands cross near an edge, as in a supercell."}, "notes": ["Each mass is that of one parabolic band with as many holes and the same conductivity or Seebeck coefficient.", "While one sign of carrier conducts, the coefficient depends on how the relaxation time changes with energy, and not on its length. The second set of values has scattering in proportion to the density of states, which in doped crystals missed measurements by more, nearly always falling short, and sometimes had the wrong sign.", "Doping only moves the Fermi level in the static crystal's bands, which is crude at 10²¹ per cm³. Phonon drag and polarons are left out, and whether the crystal can be so doped or so heated isn't calculated.", "The remaining notes are on the crystal's structure and ground state.", "The gap in r²SCAN is typically 20 to 30% too narrow, by our tests."], "caution": "Some of these results are doubtful; see the notes after them.", "values": {"net_doping_per_cm3": [1e+18, 1e+19, 1e+20, 1e+21], "seebeck_coefficient_microvolt_per_K": {"300 K": [716, 517, 318, 120], "600 K": [777, 579, 380, 185], "900 K": [814, 616, 418, 221]}, "seebeck_coefficient_with_scattering_by_density_of_states_microvolt_per_K": {"300 K": [722, 523, 324, 112], "600 K": [771, 573, 374, 177], "900 K": [808, 610, 412, 215]}, "seebeck_coefficient_by_axis_microvolt_per_K": {"a": {"300 K": [927, 729, 532, 323], "600 K": [921, 722, 522, 301], "900 K": [906, 707, 508, 297]}, "b": {"300 K": [660, 462, 261, 48], "600 K": [709, 510, 311, 115], "900 K": [771, 573, 376, 193]}, "c": {"300 K": [710, 511, 312, 105], "600 K": [751, 552, 354, 152], "900 K": [780, 581, 383, 184]}}, "conductivity_over_relaxation_time_1e18_per_ohm_m_s": {"300 K": [0.0079, 0.079, 0.79, 7.5], "600 K": [0.0073, 0.073, 0.72, 7.0], "900 K": [0.0069, 0.069, 0.68, 6.7]}, "conductivity_over_relaxation_time_by_axis_1e18_per_ohm_m_s": {"a": {"300 K": [0.00083, 0.0083, 0.087, 1.6], "600 K": [0.0034, 0.035, 0.36, 4.7], "900 K": [0.0056, 0.056, 0.57, 6.6]}, "b": {"300 K": [0.00069, 0.0068, 0.066, 0.4], "600 K": [0.00038, 0.0037, 0.036, 0.27], "900 K": [0.00027, 0.0027, 0.026, 0.22]}, "c": {"300 K": [0.022, 0.22, 2.2, 20], "600 K": [0.018, 0.18, 1.8, 16], "900 K": [0.015, 0.15, 1.5, 13]}}, "fermi_level_below_the_valence_band_top_eV": {"300 K": [-0.17, -0.11, -0.04, 0.04], "600 K": [-0.37, -0.25, -0.13, 0.01], "900 K": [-0.58, -0.41, -0.23, -0.03]}, "conductivity_mass_in_electron_masses": {"300 K": [3.6, 3.6, 3.6, 3.8], "600 K": [3.9, 3.9, 3.9, 4.0], "900 K": [4.1, 4.1, 4.1, 4.2]}, "seebeck_mass_in_electron_masses": {"300 K": [5.6, 5.6, 5.5, 4.5], "600 K": [4.5, 4.5, 4.5, 4.2], "900 K": [4.0, 4.0, 4.0, 3.8]}, "highest_power_factor_over_relaxation_time_1e10_W_per_m_K2_s": {"300 K": 12, "600 K": 24, "900 K": 33}, "doping_at_that_power_factor_per_cm3": {"300 K": 5e+20, "600 K": 1e+21, "900 K": 1e+21}, "seebeck_coefficient_at_that_power_factor_microvolt_per_K": {"300 K": 178, "600 K": 185, "900 K": 221}, "gap_of_these_bands_eV": 2.83}, "structure": {"cell": {"a": 3.968, "b": 27.192, "c": 5.706}, "sites": [["Sr", "4c", 0, 0.2881, 0.25], ["Sr", "4c", 0, 0.5528, 0.25], ["Nb", "4c", 0, 0.1608, 0.25], ["Nb", "4c", 0, 0.9444, 0.25], ["O", "4a", 0, 0, 0], ["O", "4c", 0, 0.4528, 0.25], ["O", "4c", 0, 0.6504, 0.25], ["O", "8f", 0, 0.0997, 0.0071], ["O", "8f", 0, 0.2072, 0.0117]], "relaxed_in": "r²SCAN", "starting_structure": "a guess, made by putting other elements into another crystal's structure, and relaxing or resizing it with learned potentials"}, "ground_state": {"method": "r²SCAN", "program": "dft", "energy_above_hull_meV_per_atom": 6, "magnetic_order": "none"}, "notes_on_the_results": {"notes": ["The bands have a gap of 2.83 eV, against a gap of 2.83 eV without spin–orbit coupling.", "The sums count the calculated bands' states within 1.2 eV of the band edges, with BoltzTraP2's limit on the Fermi function's argument (fd._FD_XMAX) set to 60. For the second set, our script finds the mean squared velocity at each energy in bins of 0.005 meV, on up to eight randomly shifted k-meshes.", "BoltzTraP2 interpolated the bands from 521 k-points that symmetry leaves distinct, and misses further points near the edges by about 1 meV. The crystal's lattice planes lie up to 13.6 Å apart, so each k-point near a band edge was put on a line of 16 across the zone, at right angles to those planes. As a check, the sums were repeated with lines of half as many, and with a Fourier series that is smoother from one line to the next, each time with other random shifts. That changes the given tables of Seebeck coefficients and conductivities by 2% or less, with a coefficient's size taken as at least 86 μV/K and at most 500.", "The values without an axis are for grains of all orientations side by side. It can conduct under 5% as well along a and along b as it does at best, so the coefficient there is of little use.", "The highest power factor is sought among the dopings of 10¹⁷ to 10²¹ per cm³ that give the coefficient the carriers' own sign, and leave the Fermi level within 0.5 eV of the gap. At 600 and 900 K it is still rising at one of those limits.", "The remaining notes are on the crystal's structure and ground state.", "The crystal lies 6 meV per atom above another structure of this formula, in space group Pna2_1."]}, "run_times": {"this_property": ["r²SCAN+SOC single point with band energies, 3 runs (22 atoms, 40 k-points): from 15 s (bands at 13 k-points) to 57 s (bands at 102 k-points) on 16 vCPUs (AMD EPYC), summing to 1.7 min.", "r²SCAN+SOC single point with band energies, 2 runs (22 atoms, 40 k-points): 2.5 min (bands at 205 k-points) and 4.6 min (bands at 204 k-points) on 16 vCPUs (Intel Xeon).", "BoltzTraP2, band interpolation and Boltzmann transport, 3 runs (22 atoms, 18 bands): from 14 s (287 irreducible k-points) to 31 s (521 irreducible k-points) on 4 vCPUs (AMD EPYC), summing to 66 s.", "Together these used 2.4 vCPU-hours."]}}